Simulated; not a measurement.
{"subject": "A step of wet etching: the Ge–Si bond of GeF₃–SiH₃, attacked in water by HF, with 3 further water molecules", "context": "The cluster is a free molecule that stands for one site of SiGe, with no lattice to hold it. The etchant is met in dilute HF. Clusters and etchants are crossed systematically, so this needn't be a workable etch, and one step's rate isn't a film's etch rate.", "cluster_smiles": "[F][Ge:1]([F])([F])[SiH3:2]", "etchant_smiles": "[FH:3]", "numbered_atoms": "1 is the centre, 2 leaves it, and 3 or an atom like it attacks. Protons on N, O, S and halogens are free to move, so the names are of the starting forms.", "total_charge": 0, "method": {"search": "A learned potential (OrbMol-v2), with a correction for the solvent that we fitted to DFT, searched at random for the complexes, intermediates and saddles, with protons passing directly or by way of the other molecules. It kept only paths on which the named etchant breaks the named bond, though a water may bind the centre too, and which leave the cluster's other bonds whole. So an attack by another of the molecules, on another bond or on a capping group may be faster. Most of that search ran on a quicker network that we taught to copy the potential, which then refined the lowest. All structures are closed shells, so no path by way of radicals, or of the solid's own electrons and holes, was searched.", "structures_and_vibrations": "B3LYP-D4 in PySCF, in a C-PCM continuum of water with SMD's radii (but at least 2 Å for metals), then converged the lowest candidates, followed each saddle downhill to both its ends by relaxations in short steps, and gave the vibrations, by differences of its forces. Its basis is def2-SVP on H to F, and def2-TZVP on heavier atoms without the main groups' f functions, with diffuse functions on N, chalcogens and halogens. Every structure, vibration and energy here is from DFT or beyond. ", "energies": "Final energies are single points by PySCF, in the def2-TZVPD basis with density fitting, in SMD's continuum of water at 25 °C, with SMD18's radii for Br and I and at least 2 Å for each metal. Elements past Kr have def2's scalar-relativistic core potentials, and there is no other relativity, no spin–orbit coupling and no counterpoise correction. The second continuum is C-PCM, with 1.2 times the van der Waals radii (1.32 Å for H, and at least 2.4 Å for metals) and no surface tensions. The values in a vacuum are on the same structures. There most ions with two or more negative charges don't bind their last electrons, which only the basis holds in. CCSD(T) is a composite estimate of its basis limit in a vacuum, with ωB97M-V's solvation energy added: Hartree–Fock in quadruple zeta, MP2's correlation extrapolated from triple and quadruple zeta (both by PySCF), and Psi4's DLPNO-CCSD(T) less its local MP2 in triple zeta, with its normal cut-offs, but for a tight one on pairs and looser ones on triples. The bases are jun-cc-pV(n+d)Z for H, B to F and Al to Cl, cc-pwCVnZ for the d block, and aug-cc-pwCVnZ less its highest diffuse shell for the heavier p block, with core potentials from Cu on. The d block's outer cores and the heavier p block's d shells are correlated, and other cores are frozen. On 14 small reactions of ours, the local approximation was 0.014 eV (0.6% of their mean size) from canonical CCSD(T) on average, and at most 0.04 eV (3%), and bound every complex a little too weakly.", "charges_and_bond_orders": "Charges, Wiberg's bond orders (both in intrinsic atomic orbitals) and frontier levels are ωB97M-V's in SMD. Atoms are numbered by their lines in that point's own structure, and angles are in degrees.", "free_energies": "A free energy adds to each method's energy the zero-point and thermal terms of a rigid rotor and harmonic oscillator, with Grimme's free-rotor entropy for soft modes, at 1 mol/L. Each state is the lowest arrangement that was found for it, with no symmetry number or entropy of conformers, so values are for one bond. Changes of conformer and of hydrogen bonds, the moves of protons away from an intermediate's centre or within the reactants' and products' complexes, and a metal's uptake of water are all taken to be fast.", "barriers_and_rates": "The barrier is the largest rise in free energy along the path, from the separate reactants, their complex, or any intermediate that is reached before that rise's top. B3LYP-D4, with estimated thermal terms, judges which minima off the path are so reached. But where such a minimum seemed deep enough to raise the barrier, and its way in lay within about 30 kJ/mol of that top, ωB97M-V at 25 °C settles it for all methods. Every method's barrier is along the path that is lowest by ωB97M-V, which needn't be its own lowest. Rates are Eyring's, with no tunnelling or recrossing. The continuum is that of pure water at 25 °C at every temperature, which is a rough stand-in for a hot or concentrated bath, and its own entropy is counted in the energy. Bringing molecules together costs a gas's entropy here, so a barrier from the separate reactants probably grows too fast with temperature, by roughly 15 kJ/mol in 100 K, and these rates give no reliable activation energy."}, "known_errors": "These calculations missed their check against measurements, in every method. On 31 measured rates of molecules in water, ωB97M-V's barriers are 13 kJ/mol (17%) off on average, which is over a hundredfold in rate. It orders 49 of 53 clearly different pairs of molecules' rates rightly, but its differences are about as far off as the measured ones are large. Against 19 etch rates of Si, Ge and their compounds, each taken as one site's barrier, it's 27 kJ/mol (30%) off, and orders only 16 of 21 clear pairs rightly, so it doesn't predict selectivities. Its 22 activation energies are 30 kJ/mol (51%) too low on average. No molecule tested an oxidation, fluoride's attack on Si, or any bond of Si or Ge but Si–O, and nothing tested HfO₂, ZrO₂, a low-k film or any III–V compound but AlN. For bonds of Ge, ωB97M-V rightly makes SiGe slower than Si in TMAH, but with a barrier 40 kJ/mol (46%) too high. That of Ge in H₂O₂ is 57 (83%) too high, which wrongly makes it slower than Si there, though it really etches far faster. In our own tests, three new searches in place of the one, with an earlier and less thorough way of following them up, moved 102 barriers by 4 kJ/mol (6%) on average, 13 of them by over 10, and by at most 26. Converging and vibrating the structures again in a triple-zeta basis on every atom moved 21 smaller cases' barriers by 1.2 kJ/mol (1.4%) on average, and by at most 4. The forces leave out the grid's response. Adding it, on a finer grid, moved 34 structures' free energies by 0.3 kJ/mol on average (0.4% of a typical barrier), and by at most 3.", "separate_reactants": {"about": "The zero of every level is the cluster alone at 1 mol/L, and the etchant together with its waters at 1 mol/L, each in the continuum.", "cluster": {"centre": "Ge2", "centre's_charge": 1.5, "centre's_neighbours": [{"atoms": "Ge2–Si5", "group": "SiH₃, which leaves", "length_ang": 2.409, "bond_order": 0.89, "charge": 0.5}, {"atoms": "Ge2–F1", "group": "F", "length_ang": 1.765, "bond_order": 0.65, "charge": -0.57, "hydrogen_bonds_accepted": 0, "angle_from_the_leaving_atom": 117}, {"atoms": "Ge2–F3", "group": "F", "length_ang": 1.765, "bond_order": 0.65, "charge": -0.57, "hydrogen_bonds_accepted": 0, "angle_from_the_leaving_atom": 117}, {"atoms": "Ge2–F4", "group": "F", "length_ang": 1.765, "bond_order": 0.65, "charge": -0.57, "hydrogen_bonds_accepted": 0, "angle_from_the_leaving_atom": 117}], "highest_filled_eV": -11.655, "lowest_empty_eV": 0.528}, "etchant_with_its_waters": {"molecules": "HF + 3 H₂O", "highest_filled_eV": -11.694}}, "mechanism": "associative: the centre takes a new group, and the bond breaks afterwards", "lowest_path_found": [{"point": "the reactants' complex", "molecules": "GeSiH₃F₃ + HF + 3 H₂O", "free_energy_at_25_C_kJ_per_mol": {"ωB97M-V": 14.6, "PBE0-D3(BJ)": 22.2, "r²SCAN-D4": 13.9, "LC-ωPBE-D3(BJ)": 18.8, "CCSD(T)": 22.9, "ωB97M-V in C-PCM": 12.6}, "energy_without_thermal_terms_by_ωB97M-V_kJ_per_mol": -34.5, "centre": "Ge2", "centre's_charge": 1.45, "centre's_neighbours": [{"atoms": "Ge2–Si5", "group": "SiH₃, which leaves", "length_ang": 2.389, "bond_order": 0.9, "charge": 0.5}, {"atoms": "Ge2–F1", "group": "F", "length_ang": 1.778, "bond_order": 0.62, "charge": -0.58, "hydrogen_bonds_accepted": 0, "angle_from_the_leaving_atom": 116}, {"atoms": "Ge2–F3", "group": "F", "length_ang": 1.765, "bond_order": 0.64, "charge": -0.57, "hydrogen_bonds_accepted": 0, "angle_from_the_leaving_atom": 126}, {"atoms": "Ge2–F4", "group": "F", "length_ang": 1.781, "bond_order": 0.61, "charge": -0.59, "hydrogen_bonds_accepted": 0, "angle_from_the_leaving_atom": 115}]}, {"point": "saddle 1", "what": "Between the two ends of its descents, Ge2–F6 forms and H17 moves from F6 to O7.", "unstable_mode_per_cm": "156i", "that_mode_mostly_changes": ["Ge2–F6", "O7–H17", "F6–H17"], "free_energy_at_25_C_kJ_per_mol": {"ωB97M-V": 17.3, "PBE0-D3(BJ)": 23.3, "r²SCAN-D4": 12.7, "LC-ωPBE-D3(BJ)": 20.0, "CCSD(T)": 30.9, "ωB97M-V in C-PCM": 17.3}, "energy_without_thermal_terms_by_ωB97M-V_kJ_per_mol": -32.5, "centre": "Ge2", "centre's_charge": 1.45, "centre's_neighbours": [{"atoms": "Ge2–Si5", "group": "SiH₃, which leaves", "length_ang": 2.384, "bond_order": 0.9, "charge": 0.49}, {"atoms": "Ge2–F1", "group": "F", "length_ang": 1.776, "bond_order": 0.62, "charge": -0.58, "hydrogen_bonds_accepted": 0, "angle_from_the_leaving_atom": 120}, {"atoms": "Ge2–F3", "group": "F", "length_ang": 1.769, "bond_order": 0.63, "charge": -0.57, "hydrogen_bonds_accepted": 0, "angle_from_the_leaving_atom": 128}, {"atoms": "Ge2–F4", "group": "F", "length_ang": 1.8, "bond_order": 0.58, "charge": -0.61, "hydrogen_bonds_accepted": 0, "angle_from_the_leaving_atom": 109}, {"atoms": "Ge2–F6", "group": "F", "length_ang": 2.377, "bond_order": 0.16, "charge": -0.59, "hydrogen_bonds_accepted": 1, "angle_from_the_leaving_atom": 77}], "other_changing_bonds": [{"atoms": "F6–H17", "length_ang": 1.149, "bond_order": 0.4}, {"atoms": "O7–H17", "length_ang": 1.198, "bond_order": 0.43}]}, {"point": "intermediate 1", "what": "an adduct", "molecules": "GeSiH₃F₄⁻ + H₃O⁺ + 2 H₂O", "free_energy_at_25_C_kJ_per_mol": {"ωB97M-V": 8.5, "PBE0-D3(BJ)": 10.7, "r²SCAN-D4": -0.8, "LC-ωPBE-D3(BJ)": 12.6, "CCSD(T)": 22.5, "ωB97M-V in C-PCM": 16.2}, "energy_without_thermal_terms_by_ωB97M-V_kJ_per_mol": -50.7, "centre": "Ge2", "centre's_charge": 1.47, "centre's_neighbours": [{"atoms": "Ge2–Si5", "group": "SiH₃, which leaves", "length_ang": 2.396, "bond_order": 0.91, "charge": 0.45}, {"atoms": "Ge2–F1", "group": "F", "length_ang": 1.799, "bond_order": 0.58, "charge": -0.57, "hydrogen_bonds_accepted": 1, "angle_from_the_leaving_atom": 126}, {"atoms": "Ge2–F3", "group": "F", "length_ang": 1.855, "bond_order": 0.5, "charge": -0.65, "hydrogen_bonds_accepted": 0, "angle_from_the_leaving_atom": 94}, {"atoms": "Ge2–F4", "group": "F", "length_ang": 1.799, "bond_order": 0.58, "charge": -0.57, "hydrogen_bonds_accepted": 1, "angle_from_the_leaving_atom": 126}, {"atoms": "Ge2–F6", "group": "F", "length_ang": 1.931, "bond_order": 0.42, "charge": -0.6, "hydrogen_bonds_accepted": 1, "angle_from_the_leaving_atom": 94}], "imaginary_modes_counted_as_real_per_cm": ["5i"]}, {"point": "saddle 2", "what": "Between the two ends of its descents, Ge2–O8 forms, Ge2–Si5 breaks and H14 moves from O7 to Si5.", "unstable_mode_per_cm": "1383i", "that_mode_mostly_changes": ["O7–H14", "Si5–H14"], "free_energy_at_25_C_kJ_per_mol": {"ωB97M-V": 180.7, "PBE0-D3(BJ)": 180.3, "r²SCAN-D4": 150.1, "LC-ωPBE-D3(BJ)": 184.0, "CCSD(T)": 210.8, "ωB97M-V in C-PCM": 188.9}, "energy_without_thermal_terms_by_ωB97M-V_kJ_per_mol": 123.9, "centre": "Ge2", "centre's_charge": 1.67, "centre's_neighbours": [{"atoms": "Ge2–Si5", "group": "SiH₃, which leaves", "length_ang": 2.729, "bond_order": 0.42, "charge": 0.42}, {"atoms": "Ge2–F1", "group": "F", "length_ang": 1.811, "bond_order": 0.54, "charge": -0.61, "hydrogen_bonds_accepted": 0, "angle_from_the_leaving_atom": 84}, {"atoms": "Ge2–F3", "group": "F", "length_ang": 1.802, "bond_order": 0.56, "charge": -0.61, "hydrogen_bonds_accepted": 0, "angle_from_the_leaving_atom": 161}, {"atoms": "Ge2–F4", "group": "F", "length_ang": 1.814, "bond_order": 0.53, "charge": -0.61, "hydrogen_bonds_accepted": 0, "angle_from_the_leaving_atom": 107}, {"atoms": "Ge2–F6", "group": "F", "length_ang": 1.827, "bond_order": 0.5, "charge": -0.61, "hydrogen_bonds_accepted": 0, "angle_from_the_leaving_atom": 72}, {"atoms": "Ge2–O8", "group": "OH₂", "length_ang": 2.034, "bond_order": 0.38, "charge": -0.68, "hydrogen_bonds_accepted": 0, "angle_from_the_leaving_atom": 94}], "other_changing_bonds": [{"atoms": "Si5–H14", "length_ang": 1.8, "bond_order": 0.44}, {"atoms": "O7–H14", "length_ang": 1.344, "bond_order": 0.29}]}, {"point": "the products' complex", "molecules": "GeH₄O₂F₄ + SiH₄ + H₂O", "free_energy_at_25_C_kJ_per_mol": {"ωB97M-V": -22.8, "PBE0-D3(BJ)": 2.8, "r²SCAN-D4": -25.4, "LC-ωPBE-D3(BJ)": -13.2, "CCSD(T)": 1.3, "ωB97M-V in C-PCM": -14.8}, "energy_without_thermal_terms_by_ωB97M-V_kJ_per_mol": -83.4, "centre": "Ge2", "centre's_charge": 1.88, "centre's_neighbours": [{"atoms": "Ge2–Si5", "group": "SiH₄, which leaves", "length_ang": 4.567, "bond_order": 0, "charge": 0.58}, {"atoms": "Ge2–F1", "group": "F", "length_ang": 1.79, "bond_order": 0.57, "charge": -0.61, "hydrogen_bonds_accepted": 0}, {"atoms": "Ge2–F3", "group": "F", "length_ang": 1.801, "bond_order": 0.55, "charge": -0.61, "hydrogen_bonds_accepted": 0}, {"atoms": "Ge2–F4", "group": "F", "length_ang": 1.791, "bond_order": 0.57, "charge": -0.61, "hydrogen_bonds_accepted": 0}, {"atoms": "Ge2–F6", "group": "F", "length_ang": 1.791, "bond_order": 0.56, "charge": -0.6, "hydrogen_bonds_accepted": 0}, {"atoms": "Ge2–O7", "group": "OH₂", "length_ang": 2.019, "bond_order": 0.4, "charge": -0.67, "hydrogen_bonds_accepted": 0}, {"atoms": "Ge2–O8", "group": "OH₂", "length_ang": 2.008, "bond_order": 0.4, "charge": -0.67, "hydrogen_bonds_accepted": 0}]}], "barrier": {"at_25_C_kJ_per_mol": {"ωB97M-V": 180.7, "PBE0-D3(BJ)": 180.3, "r²SCAN-D4": 151.0, "LC-ωPBE-D3(BJ)": 184.0, "CCSD(T)": 210.8, "ωB97M-V in C-PCM": 188.9}, "range_over_the_methods_kJ_per_mol": 59.8, "that_range_as_percent_of_ωB97M-V's_barrier": 33, "by_ωB97M-V_it_runs": "from the separate reactants to saddle 2", "its_parts_by_ωB97M-V_kJ_per_mol": {"energy_in_a_vacuum": 214.2, "the_continuum": -90.4, "zero_point_energy": 1.4, "thermal_enthalpy": -1.8, "minus_T_times_entropy": 57.2}, "the_same_rise_by_the_structures'_B3LYP-D4_kJ_per_mol": 203.0}, "rates": [{"celsius": 25, "barrier_by_ωB97M-V_kJ_per_mol": 180.7, "log10_of_the_rate_per_second_with_1_mol_per_L_of_etchant": {"ωB97M-V": -18.9, "PBE0-D3(BJ)": -18.8, "r²SCAN-D4": -13.7, "LC-ωPBE-D3(BJ)": -19.4, "CCSD(T)": -24.1, "ωB97M-V in C-PCM": -20.3}, "log10_of_the_dilute_rate_constant_from_the_separate_reactants_by_ωB97M-V_L_per_mol_s": -18.9}, {"celsius": 80, "barrier_by_ωB97M-V_kJ_per_mol": 191.1, "log10_of_the_rate_per_second_with_1_mol_per_L_of_etchant": {"ωB97M-V": -15.4, "PBE0-D3(BJ)": -15.3, "r²SCAN-D4": -10.9, "LC-ωPBE-D3(BJ)": -15.9, "CCSD(T)": -19.9, "ωB97M-V in C-PCM": -16.6}}], "another_path": {"mechanism": "associative: the centre takes a new group, and the bond breaks afterwards", "points": ["the reactants' complex", {"point": "saddle 3", "what": "Between the two ends of its descents, Ge2–F6 forms, Ge2–O7 forms and H13 moves from F6 to O8.", "unstable_mode_per_cm": "66i", "that_mode_mostly_changes": ["Ge2–O7"], "free_energy_at_25_C_kJ_per_mol": {"ωB97M-V": 67.8, "PBE0-D3(BJ)": 78.4, "r²SCAN-D4": 63.3, "LC-ωPBE-D3(BJ)": 72.8, "CCSD(T)": 85.6, "ωB97M-V in C-PCM": 83.5}, "energy_without_thermal_terms_by_ωB97M-V_kJ_per_mol": 16.6, "centre": "Ge2", "centre's_charge": 1.46, "centre's_neighbours": [{"atoms": "Ge2–Si5", "group": "SiH₃, which leaves", "length_ang": 2.392, "bond_order": 0.91, "charge": 0.41}, {"atoms": "Ge2–F1", "group": "F", "length_ang": 1.827, "bond_order": 0.54, "charge": -0.62, "hydrogen_bonds_accepted": 0, "angle_from_the_leaving_atom": 103}, {"atoms": "Ge2–F3", "group": "F", "length_ang": 1.811, "bond_order": 0.56, "charge": -0.61, "hydrogen_bonds_accepted": 0, "angle_from_the_leaving_atom": 108}, {"atoms": "Ge2–F4", "group": "F", "length_ang": 1.808, "bond_order": 0.57, "charge": -0.6, "hydrogen_bonds_accepted": 0, "angle_from_the_leaving_atom": 109}, {"atoms": "Ge2–F6", "group": "F", "length_ang": 1.96, "bond_order": 0.39, "charge": -0.55, "hydrogen_bonds_accepted": 1, "angle_from_the_leaving_atom": 99}, {"atoms": "Ge2–O7", "group": "OH₂", "length_ang": 2.756, "bond_order": 0.1, "charge": -0.72, "hydrogen_bonds_accepted": 1, "angle_from_the_leaving_atom": 177}], "other_changing_bonds": [{"atoms": "F6–H13", "length_ang": 1.32, "bond_order": 0.26}, {"atoms": "O8–H13", "length_ang": 1.077, "bond_order": 0.56}], "other_imaginary_modes_counted_as_real_per_cm": ["28i"]}, {"point": "intermediate 2", "what": "an adduct", "molecules": "GeSiH₅OF₄⁻ + H₃O⁺ + H₂O", "free_energy_at_25_C_kJ_per_mol": {"ωB97M-V": 31.3, "PBE0-D3(BJ)": 38.3, "r²SCAN-D4": 21.6, "LC-ωPBE-D3(BJ)": 36.0, "CCSD(T)": 56.4, "ωB97M-V in C-PCM": 43.7}, "energy_without_thermal_terms_by_ωB97M-V_kJ_per_mol": -28.6, "centre": "Ge2", "centre's_charge": 1.44, "centre's_neighbours": [{"atoms": "Ge2–Si5", "group": "SiH₃, which leaves", "length_ang": 2.398, "bond_order": 0.9, "charge": 0.41}, {"atoms": "Ge2–F1", "group": "F", "length_ang": 1.859, "bond_order": 0.5, "charge": -0.65, "hydrogen_bonds_accepted": 0, "angle_from_the_leaving_atom": 94}, {"atoms": "Ge2–F3", "group": "F", "length_ang": 1.801, "bond_order": 0.57, "charge": -0.6, "hydrogen_bonds_accepted": 0, "angle_from_the_leaving_atom": 165}, {"atoms": "Ge2–F4", "group": "F", "length_ang": 1.852, "bond_order": 0.5, "charge": -0.6, "hydrogen_bonds_accepted": 1, "angle_from_the_leaving_atom": 103}, {"atoms": "Ge2–F6", "group": "F", "length_ang": 1.963, "bond_order": 0.39, "charge": -0.6, "hydrogen_bonds_accepted": 1, "angle_from_the_leaving_atom": 92}, {"atoms": "Ge2–O8", "group": "OH₂", "length_ang": 2.307, "bond_order": 0.23, "charge": -0.71, "hydrogen_bonds_accepted": 0, "angle_from_the_leaving_atom": 85}]}, {"point": "saddle 4", "what": "Between the two ends of its descents, Ge2–Si5 breaks and H14 moves from O7 to Si5.", "unstable_mode_per_cm": "1355i", "that_mode_mostly_changes": ["O7–H14", "Si5–H14"], "free_energy_at_25_C_kJ_per_mol": {"ωB97M-V": 182.4, "PBE0-D3(BJ)": 181.5, "r²SCAN-D4": 152.3, "LC-ωPBE-D3(BJ)": 185.3, "CCSD(T)": 213.3, "ωB97M-V in C-PCM": 193.9}, "energy_without_thermal_terms_by_ωB97M-V_kJ_per_mol": 123.7, "centre": "Ge2", "centre's_charge": 1.66, "centre's_neighbours": [{"atoms": "Ge2–Si5", "group": "SiH₃, which leaves", "length_ang": 2.732, "bond_order": 0.42, "charge": 0.45}, {"atoms": "Ge2–F1", "group": "F", "length_ang": 1.833, "bond_order": 0.51, "charge": -0.62, "hydrogen_bonds_accepted": 0, "angle_from_the_leaving_atom": 102}, {"atoms": "Ge2–F3", "group": "F", "length_ang": 1.822, "bond_order": 0.52, "charge": -0.61, "hydrogen_bonds_accepted": 0, "angle_from_the_leaving_atom": 77}, {"atoms": "Ge2–F4", "group": "F", "length_ang": 1.799, "bond_order": 0.56, "charge": -0.61, "hydrogen_bonds_accepted": 0, "angle_from_the_leaving_atom": 164}, {"atoms": "Ge2–F6", "group": "F", "length_ang": 1.818, "bond_order": 0.53, "charge": -0.61, "hydrogen_bonds_accepted": 0, "angle_from_the_leaving_atom": 77}, {"atoms": "Ge2–O8", "group": "OH₂", "length_ang": 2.042, "bond_order": 0.38, "charge": -0.67, "hydrogen_bonds_accepted": 0, "angle_from_the_leaving_atom": 105}], "other_changing_bonds": [{"atoms": "Si5–H14", "length_ang": 1.789, "bond_order": 0.42}, {"atoms": "O7–H14", "length_ang": 1.338, "bond_order": 0.29}]}, "the products' complex"], "barrier_at_25_C_kJ_per_mol": {"ωB97M-V": 182.4, "PBE0-D3(BJ)": 181.5, "r²SCAN-D4": 153.1, "LC-ωPBE-D3(BJ)": 185.3, "CCSD(T)": 213.3, "ωB97M-V in C-PCM": 193.9}}, "other_minima": [{"point": "intermediate 3", "what": "an adduct", "molecules": "GeSiH₅OF₃ + HF + 2 H₂O", "free_energy_at_25_C_kJ_per_mol": {"ωB97M-V": 20.7, "PBE0-D3(BJ)": 23.8, "r²SCAN-D4": 16.8, "LC-ωPBE-D3(BJ)": 23.4, "CCSD(T)": 29.7, "ωB97M-V in C-PCM": 21.3}, "energy_without_thermal_terms_by_ωB97M-V_kJ_per_mol": -33.7, "centre": "Ge2", "centre's_charge": 1.45, "centre's_neighbours": [{"atoms": "Ge2–Si5", "group": "SiH₃, which leaves", "length_ang": 2.396, "bond_order": 0.9, "charge": 0.46}, {"atoms": "Ge2–F1", "group": "F", "length_ang": 1.779, "bond_order": 0.61, "charge": -0.58, "hydrogen_bonds_accepted": 0, "angle_from_the_leaving_atom": 126}, {"atoms": "Ge2–F3", "group": "F", "length_ang": 1.778, "bond_order": 0.61, "charge": -0.58, "hydrogen_bonds_accepted": 0, "angle_from_the_leaving_atom": 125}, {"atoms": "Ge2–F4", "group": "F", "length_ang": 1.83, "bond_order": 0.54, "charge": -0.63, "hydrogen_bonds_accepted": 0, "angle_from_the_leaving_atom": 101}, {"atoms": "Ge2–O8", "group": "OH₂", "length_ang": 2.167, "bond_order": 0.31, "charge": -0.72, "hydrogen_bonds_accepted": 0, "angle_from_the_leaving_atom": 88}]}], "net_reaction": {"about": "That bond's reaction with the neutral reagent, between separate molecules in the continuum with no explicit water, each at 1 mol/L but for water, which is pure. Against eight measured equilibria, ωB97M-V's net reactions are 28 kJ/mol (109%) too favourable for the four in which HF replaces a borate's OH, and 6 (47%) off on average for the rest. Against the NBS tables (Wagman et al., J. Phys. Chem. Ref. Data 11, Suppl. 2, 1982), ωB97M-V in SMD hydrates a lone HF 14 kJ/mol (43%) too weakly, and a water 4 kJ/mol (16%) too strongly, which by itself makes the side with HF too high.", "smiles": "F + [F][Ge]([F])([F])[SiH3] >> [F][Ge]([F])([F])[F] + [SiH4]", "free_energy_at_25_C_kJ_per_mol": {"ωB97M-V": 9.3, "PBE0-D3(BJ)": 19.8, "r²SCAN-D4": 4.1, "LC-ωPBE-D3(BJ)": 12.8, "CCSD(T)": 12.6, "ωB97M-V in C-PCM": 12.2}, "energy_without_thermal_terms_by_ωB97M-V_kJ_per_mol": 17.5}, "other_saddles_or_held_points": {"about": "These are the structures' own B3LYP-D4 energies, with no thermal terms, above the reactants' complex. None is on the paths above.", "list": [{"between": ["the reactants' complex", "intermediate 3"], "is_a_saddle": false, "energy_kJ_per_mol": 8.8, "changing_bonds_ang": ["Ge–O 3.46"]}, {"between": ["the products' complex", "intermediate 3"], "is_a_saddle": true, "energy_kJ_per_mol": 184.2, "changing_bonds_ang": ["Ge–Si 2.72", "Ge–F 1.84", "Si–H 1.81", "O–H 1.31", "O–H 1.02", "O–H 1.56"]}]}, "starts_in_the_search": 7748, "series": ["Ge–SiH₃, with F or SiH₃ on the centre, in which what changes is the number of SiH₃ groups on the centre", "Ge–SiH₃, with H or F on the centre, in which what changes is the number of F groups on the centre", "Ge–SiH₃, with OH or F on the centre, in which what changes is the number of F groups on the centre", "MF₃–M′H₃, in which what changes is the elements M and M′", "GeF₃–SiH₃ with each etchant"], "structures_ang": {"the separate cluster": ["F 1.167 -0.779 1.981", "Ge 0.821 0.247 0.587", "F 0.825 1.839 1.349", "F 2.397 0.262 -0.208", "Si -1.084 -0.326 -0.771", "H -0.753 -1.654 -1.324", "H -1.152 0.745 -1.784", "H -2.221 -0.335 0.171"], "the reactants' complex": ["F 1.718 -1.519 2.602", "Ge 1.313 -1.099 0.922", "F -0.207 -1.980 0.754", "F 2.407 -2.275 0.152", "Si 1.693 1.175 0.296", "F -0.387 0.473 2.277", "O -2.396 0.811 1.022", "O -1.937 0.366 -1.552", "O 0.526 -0.868 -1.816", "H 2.178 1.852 1.516", "H 0.422 1.715 -0.212", "H 2.739 1.112 -0.746", "H -1.920 1.198 -2.049", "H -2.227 0.636 0.048", "H -3.088 0.186 1.291", "H -1.048 -0.038 -1.694", "H -1.268 0.606 1.741", "H 1.110 -0.549 -2.523", "H 0.374 -1.803 -2.028"], "saddle 1": ["F 1.630 -1.471 2.727", "Ge 1.226 -1.027 1.055", "F -0.243 -1.970 0.771", "F 2.352 -2.215 0.306", "Si 1.749 1.158 0.257", "F -0.343 0.353 2.188", "O -2.350 0.725 1.030", "O -1.953 0.389 -1.507", "O 0.493 -0.790 -1.868", "H 2.252 1.894 1.436", "H 0.513 1.746 -0.287", "H 2.803 0.997 -0.766", "H -1.942 1.240 -1.972", "H -2.195 0.591 0.032", "H -3.018 0.072 1.300", "H -1.066 -0.015 -1.679", "H -1.332 0.521 1.628", "H 1.018 -0.457 -2.613", "H 0.404 -1.741 -2.037"], "intermediate 1": ["F 0.389 1.536 -0.540", "Ge -1.015 0.477 -0.922", "F -2.116 1.959 -0.745", "F -1.678 -0.145 0.630", "Si -1.807 -0.073 -3.116", "F 0.229 -0.997 -0.839", "O 1.631 -1.218 1.270", "O 2.526 1.176 1.187", "O -0.366 -1.123 2.864", "H -1.174 -1.325 -3.579", "H -1.444 1.075 -3.978", "H -3.276 -0.209 -3.003", "H 1.116 -1.216 0.399", "H 2.084 -0.293 1.294", "H 0.899 -1.202 1.995", "H 3.391 1.283 0.760", "H 1.869 1.487 0.531", "H -0.280 -0.470 3.577", "H -0.979 -0.722 2.215"], "saddle 2": ["F 1.037 -2.825 0.494", "Ge 0.385 -1.444 -0.478", "F 1.086 -2.064 -2.017", "F 1.857 -0.427 -0.175", "Si -1.281 -1.115 1.658", "F -1.196 -2.278 -0.854", "O 0.406 1.264 1.341", "O -0.404 0.112 -1.524", "O 0.892 2.356 -1.074", "H -0.980 -0.519 2.987", "H -1.359 -2.579 1.817", "H -2.546 -0.546 1.140", "H 1.817 2.450 -1.357", "H -0.037 0.030 1.041", "H 0.629 1.740 0.493", "H 0.456 3.194 -1.300", "H -0.579 -0.103 -2.457", "H -0.300 1.785 1.764", "H 0.116 0.969 -1.499"], "the products' complex": ["F -0.523 -2.079 -1.963", "Ge -0.323 -0.306 -1.821", "F 0.970 -0.246 -3.073", "F -1.610 0.097 -2.999", "Si -1.261 -1.438 2.503", "F -1.405 -0.167 -0.401", "O -0.024 1.674 -1.561", "O 1.141 -0.625 -0.484", "O 1.190 1.683 0.816", "H -0.667 -2.410 1.555", "H -1.228 -2.024 3.868", "H -2.671 -1.163 2.140", "H 2.007 2.173 1.004", "H -0.479 -0.180 2.509", "H 0.405 1.904 -0.689", "H 1.994 -0.832 -0.905", "H 1.298 0.151 0.130", "H 0.523 2.075 -2.260", "H 0.661 1.715 1.631"], "saddle 3": ["F 1.776 -0.757 2.146", "Ge 0.439 0.123 1.264", "F 0.006 -1.423 0.425", "F 1.520 1.564 1.115", "Si -1.187 0.520 2.973", "F -0.495 0.960 -0.242", "O 2.219 -0.286 -0.800", "O -1.814 -0.192 -1.877", "O 0.979 -0.450 -3.309", "H -2.430 1.029 2.350", "H -1.437 -0.768 3.663", "H -0.629 1.515 3.918", "H -1.236 0.308 -1.118", "H 2.707 -1.104 -0.615", "H 2.876 0.421 -0.699", "H -2.175 -1.026 -1.518", "H -2.571 0.368 -2.138", "H 0.032 -0.427 -3.104", "H 1.418 -0.377 -2.432"], "intermediate 2": ["F -0.673 -2.863 -0.300", "Ge -0.010 -1.152 -0.598", "F 1.149 -1.877 -1.772", "F 1.222 -1.271 0.780", "Si -1.862 -0.049 0.452", "F 0.764 0.544 -1.210", "O 1.571 0.823 2.404", "O -1.269 -1.017 -2.526", "O 1.379 2.311 0.431", "H -1.706 -0.182 1.922", "H -1.889 1.383 0.075", "H -3.112 -0.716 0.016", "H -0.718 -1.182 -3.310", "H 1.439 -0.038 1.941", "H 1.475 1.739 1.331", "H -1.969 -1.691 -2.565", "H 2.248 2.696 0.213", "H 0.818 0.915 3.012", "H 1.143 1.627 -0.297"], "saddle 4": ["F -1.777 -0.712 -1.289", "Ge -0.039 -1.267 -1.109", "F 1.747 -1.557 -0.898", "F 0.065 -1.585 -2.877", "Si 0.241 -1.431 1.603", "F -0.533 -2.981 -0.761", "O -1.359 0.849 0.912", "O 0.508 0.640 -1.593", "O 0.719 2.443 0.352", "H -0.992 -1.763 2.357", "H 1.010 -0.371 2.298", "H 1.072 -2.635 1.430", "H 0.699 3.369 0.060", "H -0.613 -0.218 0.605", "H -0.732 1.609 0.769", "H -0.150 1.065 -2.171", "H 0.687 1.298 -0.858", "H -1.996 0.866 0.173", "H 1.442 2.381 0.998"], "intermediate 3": ["F -0.163 -0.093 -1.984", "Ge -1.032 1.209 -1.140", "F -2.521 0.498 -0.476", "F -1.894 1.703 -2.676", "Si -0.099 3.305 -0.446", "F 2.429 -0.353 0.473", "O -0.915 -2.265 0.952", "O -0.196 0.338 0.660", "O 1.699 -2.641 0.236", "H 1.296 3.034 -0.038", "H -0.180 4.238 -1.589", "H -0.928 3.750 0.695", "H 2.166 -1.340 0.382", "H -1.207 -2.571 1.825", "H -1.593 -2.574 0.330", "H -0.542 -0.581 0.818", "H 0.783 0.228 0.623", "H 2.149 -3.254 0.840", "H 0.748 -2.631 0.514"]}, "run_times": ["search by a learned potential (OrbMol-v2) plus a model of solvation, 2 runs (11 to 19 atoms): 238 to 905 s each on 16 vCPUs (AMD EPYC, Intel Xeon).", "convergence of saddles, with the descents to their ends, by B3LYP-D4 in C-PCM water, in PySCF, 6 runs (19 atoms): 343 to 989 s each on 8 vCPUs (AMD EPYC, Intel Xeon).", "relaxation of the lowest candidates by B3LYP-D4 in C-PCM water, in PySCF, 6 runs (19 atoms): 49 to 473 s each on 8 vCPUs (AMD EPYC).", "vibrations by B3LYP-D4 in C-PCM water, in PySCF, 9 runs (19 atoms): 305 to 423 s each on 16 vCPUs (AMD EPYC, Intel Xeon).", "def2-TZVPD single points in PySCF, in four functionals in SMD water, and in ωB97M-V also in C-PCM and a vacuum, 16 runs (2 to 19 atoms): 11 to 558 s each on 4 vCPUs (AMD EPYC, Intel Xeon).", "search by a learned potential (OrbMol-v2) plus a model of solvation, 4 runs (2 to 8 atoms): 11 to 167 s each on 4 vCPUs (AMD EPYC).", "relaxation of the lowest candidates by B3LYP-D4 in C-PCM water, in PySCF, 5 runs (2 to 11 atoms): 12 to 117 s each on 4 vCPUs (AMD EPYC, Intel Xeon).", "vibrations by B3LYP-D4 in C-PCM water, in PySCF, 5 runs (2 to 11 atoms): 7 to 129 s each on 4 vCPUs (AMD EPYC, Intel Xeon)."]}